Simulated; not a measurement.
{"formula": "Sc2HfSi2", "space_group": "P4/mbm", "property": "Bader charges", "method": {"name": "r²SCAN, with Bader's analysis of the density", "program": "our DFT code", "known_error": "In our tests on over 100 crystals, our DFT code's and VASP's mean charges of an element differed by 0.01 e in the median, and by about 0.3 e at most, in perchlorates, where our DFT code's match a calculation with all the electrons."}, "notes": ["A Bader charge is not an oxidation state: in a salt it's usually smaller, and in an alloy it also counts how the atoms share the space.", "Our own script averages the atoms' charges, and gives any maximum of the density on a bond between two like atoms of a non-metal or metalloid to those atoms.", "Electrons between the atoms, as in an electride, count as an atom's unless the density has a maximum there.", "The values leave out spin–orbit coupling."], "caution": "The crystal's structure or ground state is in some doubt; see the notes after the results.", "structure": {"cell": {"a": 7.024, "c": 3.833}, "sites": [["Sc", "4g", 0.1738, 0.6738, 0], ["Hf", "2b", 0, 0, 0.5], ["Si", "4h", 0.3752, 0.8752, 0.5]], "relaxed_in": "r²SCAN", "starting_structure": "a calculated one from the Alexandria database"}, "values": {"mean_charges_e": {"Sc": 1.46, "Hf": 0.65, "Si": -1.79}, "mean_basin_volumes_Å3": {"Sc": 11.6, "Hf": 21.2, "Si": 25.1}}, "ground_state": {"method": "r²SCAN", "program": "our DFT code", "energy_above_hull_meV_per_atom": 98, "magnetic_order": "ferromagnetic", "kind_of_order_is_decided_in_this_method": false}, "notes_on_the_results": {"notes": ["The remaining notes are on the crystal's structure and ground state.", "The magnetic order is undecided, since the lowest states are too close to rank with confidence. DFT often gives a metal weak moments that the real one lacks, so this one's may not be real."]}, "run_times": {"this_property": ["Our DFT code, r²SCAN single point with Bader charges (10 atoms, 450 k-points, spin-polarised): 97 s on 4 vCPUs (Intel Xeon)."]}}